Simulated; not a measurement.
{"material": "amorphous SiO₂/largely crystalline HfO₂ with an oxide layer of 50% Ca and 50% Ce, at 10.9×10¹⁴ cations/cm²", "family": "thinner and thicker dipole layers between amorphous silica and largely crystalline hafnia", "design": {"dopant": "Ca", "codopant": "Ce", "share": 50, "cations": 12}, "added_cations_1e14_per_cm2": {"Ca": 5.44, "Ce": 5.44}, "method": "Learned potentials made this structure. NEP89 quenched the two films, and PET-MAD relaxed them, and then, with every mass set to 25 u, melted the middle of the stack at 5000 K, held it at 3200 K for 4.5 ps, cooled it to 1400 K in 9 ps and then to 100 K, and relaxed it. r²SCAN at 500 eV (PAW, Γ point, dipole correction) then relaxed it for up to 12 steps, towards 0.12 eV/Å. Atoms tagged 0 stayed where the potentials put them, and those tagged 2 moved as one body. The undoped stacks' and crystalline oxides' values were calculated beforehand in the DFT code, with the same PAW files. A threshold shift is the vacuum step of a blank, which is the same stack with a layer of HfO₂, less this stack's. The blank's layer has as many cations as this one. What HSE06 adds to the blank is taken from a blank with eight. No cell was tested for whether bonds still join the silica to the hafnia.", "check_against_measurements": "At this dose the method failed its check. With La, Al and Y, mean shifts from the blank were 0.37 V off, where predicting no shift gives 0.29, though the three came out in the measured order. From the stack with no layer, which wasn't the check's zero, they were 0.20 V off. The measured values were interpolated or scaled from other doses, and the other elements and quantities are unchecked at this one. No measured shift was compared for Ca. No measured shift was compared for Ce.", "limits": "There is no silicon channel, gate metal or fixed charge, and the layer was put at the interface by hand. The potentials have no explicit long-range electrostatics. PET-MAD's energies favour large dipoles more than r²SCAN's do, so it probably exaggerates differences between layers. The slab's free faces can set its gap. The melt's height is fixed by an assumed volume for each oxide, which the added thickness mostly repeats.", "note": "This is one small glass. Its step scatters from glass to glass by 0.6 to 1.2 V, depending on the layer, so only the mean of many is a prediction. A state's shares are as the DFT code divides it among the atoms, and another division would give other shares.", "zero_of_the_shifts": "The blank only adds HfO₂ to HfO₂, which should shift nothing, yet its vacuum step lies 0.41 ± 0.05 V from that of the stack with no layer, for an unknown cause. So the zero of these shifts is unsure by about that much, and those from the blank were mostly more negative than the measured ones.", "threshold_shift_of_all_cells_V": {"mean": -0.842, "standard_error": 0.06, "cells": 122, "mean_from_the_stack_with_no_layer": -0.416}, "r2SCAN": {"vacuum_step_hafnia_less_silica_eV": -0.993, "slab_gap_eV": 0.835, "highest_filled_state_shares": {"Si": 0.01, "O": 0.94, "Hf": 0.02, "Ca": 0.0, "Ce": 0.03}, "lowest_empty_state_shares": {"Si": 0.0, "O": 0.05, "Hf": 0.0, "Ca": 0.0, "Ce": 0.95}, "threshold_shift_V": -0.733, "largest_force_left_eV_per_angstrom": 0.134, "dopants": {"Ca": {"effective_coordination_number": 4.59, "oxygen_bond_angstrom": 2.339, "share_of_its_oxygens_on_Si": 0.84, "share_of_its_oxygens_on_Hf": 0.24}, "Ce": {"effective_coordination_number": 5.78, "oxygen_bond_angstrom": 2.298, "share_of_its_oxygens_on_Si": 0.48, "share_of_its_oxygens_on_Hf": 0.52}}, "Si_O_Si_bridges": 35, "oxygens_on_one_Si": 26, "O_O_bonds": 0}, "structure_from_the_learned_potentials": {"cell_angstrom": [10.5, 10.5, 30.0], "elements": "Si Si O O O O Si Si O Si Si Si O O Si O O O O O Si Si Si O Si Si O O Si Si O Si O O O O O Si Si O O O O O O O O O O O Si O Si O O O Si O O O Si O O O O O O O O Si Si O O O O O O O O Hf Hf O Hf Hf O O Hf O O Hf Hf O O O Hf O O O O O O O Hf O O Hf Hf Hf Hf O O Hf Hf O O O Hf Hf O O O O O O Hf O O Hf Hf O O O O Hf O O Hf O O O Hf O Hf O O Ca O O O O O Ca Ce Ce O Ce Ce O O O O O Ce O O Ca Ca Ce O Ca Ca O O O", "tags": "010100010111011111010101011000001110111100011011101101011010000110011010122222112222222112211212121211111112222112212221112122121212211111221111111111111111111111111111111111", "positions_angstrom": [[0.085, 1.847, 6.162], [1.091, 8.171, 9.257], [5.733, 1.923, 8.824], [1.44, 2.616, 11.471], [9.48, 2.924, 5.53], [9.494, 8.159, 6.102], [8.336, 3.964, 6.157], [4.755, 2.609, 15.052], [6.788, 7.422, 5.872], [3.049, 2.668, 11.159], [6.87, 2.047, 9.952], [7.146, 1.619, 18.262], [6.843, 3.628, 5.583], [1.764, 5.08, 13.367], [1.856, 8.931, 12.335], [1.333, 7.797, 13.442], [7.089, 5.696, 12.861], [6.32, 8.099, 12.458], [8.656, 5.58, 6.053], [8.391, 10.172, 12.784], [0.212, 9.227, 6.453], [10.316, 2.785, 11.343], [4.4, 2.756, 8.429], [8.964, 7.528, 13.246], [8.275, 7.118, 6.534], [8.716, 7.767, 9.621], [1.584, 8.733, 10.726], [4.267, 8.167, 5.09], [3.259, 9.254, 5.84], [3.869, 7.798, 8.209], [1.657, 8.867, 5.729], [5.261, 3.991, 5.844], [10.412, 1.422, 14.76], [7.891, 6.92, 10.736], [9.623, 1.281, 11.249], [4.216, 2.88, 5.219], [3.642, 1.317, 11.755], [0.156, 2.53, 15.954], [7.667, 7.143, 12.381], [3.44, 3.122, 9.637], [1.594, 2.156, 5.612], [10.28, 0.24, 5.966], [2.362, 7.375, 8.637], [4.708, 7.941, 9.588], [0.963, 10.228, 12.812], [8.092, 7.309, 8.154], [8.239, 1.655, 9.148], [8.344, 0.829, 19.114], [6.69, 3.42, 10.751], [3.715, 9.208, 7.411], [3.234, 4.633, 13.287], [8.662, 9.343, 10.167], [5.203, 6.975, 5.769], [4.367, 5.799, 13.321], [8.313, 3.641, 7.738], [9.365, 9.516, 16.446], [8.486, 0.106, 11.238], [0.012, 2.103, 7.763], [10.273, 7.283, 9.606], [4.516, 6.73, 7.209], [3.172, 1.799, 5.89], [5.078, 5.465, 5.144], [3.427, 1.845, 7.5], [3.389, 9.186, 12.747], [9.997, 3.481, 9.885], [3.462, 0.288, 5.333], [4.916, 3.97, 7.456], [0.532, 8.893, 20.336], [6.928, 0.729, 10.981], [9.313, 2.744, 8.631], [1.809, 7.936, 15.055], [0.502, 9.185, 8.071], [8.416, 5.837, 16.958], [4.302, 4.188, 23.097], [1.825, 2.433, 24.855], [4.634, 5.938, 24.909], [9.884, 2.43, 24.909], [1.825, 5.935, 24.855], [4.376, 1.009, 14.852], [9.801, 2.313, 19.378], [3.191, 9.435, 23.382], [7.074, 9.436, 24.853], [5.779, 7.684, 24.483], [0.527, 4.18, 24.484], [4.301, 0.686, 23.098], [1.774, 7.685, 22.896], [0.526, 7.681, 24.483], [0.616, 0.735, 19.099], [2.54, 8.924, 18.478], [0.53, 0.681, 24.484], [8.442, 9.434, 23.382], [8.328, 2.325, 21.247], [2.869, 5.602, 21.264], [9.554, 0.682, 23.097], [2.873, 3.191, 17.684], [7.024, 7.681, 22.896], [3.008, 2.578, 21.319], [1.825, 9.433, 24.855], [5.754, 5.407, 21.057], [7.076, 5.936, 24.856], [7.111, 1.562, 16.691], [8.424, 9.487, 21.295], [0.969, 4.412, 20.89], [4.09, 4.337, 18.861], [0.463, 2.382, 21.088], [7.462, 4.121, 20.681], [1.909, 0.914, 20.67], [3.19, 5.937, 23.382], [5.776, 0.684, 24.484], [4.633, 9.434, 24.908], [7.072, 2.433, 24.854], [9.38, 7.722, 20.43], [7.168, 7.338, 17.367], [9.884, 5.932, 24.906], [1.774, 4.184, 22.899], [4.172, 7.594, 19.988], [8.441, 2.431, 23.383], [8.441, 5.932, 23.381], [4.631, 2.437, 24.91], [7.638, 8.041, 19.291], [5.739, 9.456, 20.821], [6.16, 3.154, 14.546], [9.552, 4.18, 23.098], [5.861, 2.74, 20.874], [3.191, 2.436, 23.382], [7.024, 0.683, 22.897], [7.375, 3.187, 18.745], [5.776, 4.185, 24.485], [4.363, 4.01, 20.761], [7.021, 4.186, 22.899], [9.515, 4.3, 19.905], [1.774, 0.686, 22.897], [9.552, 7.683, 23.094], [6.169, 7.331, 20.542], [3.264, 1.066, 19.153], [1.915, 6.47, 18.854], [4.306, 9.771, 19.328], [8.135, 6.15, 21.205], [4.302, 7.686, 23.095], [9.884, 9.432, 24.908], [7.1, 0.467, 20.81], [6.833, 8.46, 15.576], [2.11, 7.592, 20.582], [2.955, 9.607, 21.154], [1.502, 9.525, 15.422], [7.505, 3.463, 12.851], [10.415, 4.107, 15.577], [5.936, 0.748, 18.958], [1.766, 2.16, 16.235], [4.627, 2.933, 16.632], [3.323, 7.582, 15.49], [5.468, 5.564, 11.096], [9.606, 9.589, 14.445], [3.849, 6.532, 17.84], [1.325, 3.663, 19.006], [2.263, 0.966, 14.052], [5.338, 7.334, 14.44], [3.681, 4.042, 11.809], [2.452, 4.938, 16.866], [0.364, 6.35, 21.006], [5.694, 6.165, 16.207], [9.679, 3.668, 12.501], [0.163, 5.537, 17.449], [3.492, 3.306, 14.246], [5.198, 8.79, 17.778], [5.786, 10.361, 16.273], [10.293, 5.578, 13.789], [0.566, 9.354, 17.909], [9.847, 2.449, 17.358], [4.953, 9.638, 11.201], [6.848, 4.082, 16.627], [0.671, 7.079, 15.844], [9.961, 7.463, 18.463], [6.017, 6.309, 18.685]]}, "structure_after_r2SCAN": {"cell_angstrom": [10.5, 10.5, 30.0], "elements": "Si Si O O O O Si Si O Si Si Si O O Si O O O O O Si Si Si O Si Si O O Si Si O Si O O O O O Si Si O O O O O O O O O O O Si O Si O O O Si O O O Si O O O O O O O O Si Si O O O O O O O O Hf Hf O Hf Hf O O Hf O O Hf Hf O O O Hf O O O O O O O Hf O O Hf Hf Hf Hf O O Hf Hf O O O Hf Hf O O O O O O Hf O O Hf Hf O O O O Hf O O Hf O O O Hf O Hf O O Ca O O O O O Ca Ce Ce O Ce Ce O O O O O Ce O O Ca Ca Ce O Ca Ca O O O", "tags": "010100010111011111010101011000001110111100011011101101011010000110011010122222112222222112211212121211111112222112212221112122121212211111221111111111111111111111111111111111", "positions_angstrom": [[0.085, 1.847, 6.162], [1.078, 8.144, 9.214], [5.733, 1.923, 8.824], [1.483, 2.43, 11.409], [9.48, 2.924, 5.53], [9.494, 8.159, 6.102], [8.336, 3.964, 6.157], [4.883, 2.299, 14.963], [6.788, 7.422, 5.872], [3.081, 2.55, 11.07], [6.886, 1.984, 9.932], [7.241, 1.261, 18.057], [6.843, 3.628, 5.583], [1.967, 4.982, 13.497], [1.818, 8.846, 12.252], [1.5, 7.589, 13.278], [7.299, 5.576, 12.906], [6.399, 7.927, 12.488], [8.656, 5.58, 6.053], [8.318, 10.12, 12.805], [0.212, 9.227, 6.453], [10.37, 2.663, 11.323], [4.4, 2.756, 8.429], [9.121, 7.467, 13.1], [8.275, 7.118, 6.534], [8.729, 7.7, 9.613], [1.577, 8.723, 10.661], [4.267, 8.167, 5.09], [3.259, 9.254, 5.84], [3.869, 7.798, 8.209], [1.657, 8.867, 5.729], [5.261, 3.991, 5.844], [10.554, 1.202, 14.673], [7.928, 6.791, 10.699], [9.605, 1.194, 11.246], [4.216, 2.88, 5.219], [3.762, 1.187, 11.504], [0.324, 2.301, 15.859], [7.778, 7.029, 12.334], [3.412, 3.17, 9.592], [1.594, 2.156, 5.612], [10.28, 0.24, 5.966], [2.362, 7.375, 8.637], [4.702, 7.965, 9.581], [0.848, 10.05, 12.781], [8.092, 7.309, 8.154], [8.25, 1.628, 9.115], [8.418, 0.476, 18.924], [6.754, 3.344, 10.769], [3.715, 9.208, 7.411], [3.381, 4.398, 13.319], [8.663, 9.255, 10.201], [5.203, 6.975, 5.769], [4.627, 5.446, 13.344], [8.313, 3.641, 7.738], [9.569, 9.409, 16.365], [8.465, 0.023, 11.252], [0.012, 2.103, 7.763], [10.286, 7.227, 9.57], [4.516, 6.73, 7.209], [3.172, 1.799, 5.89], [5.078, 5.465, 5.144], [3.427, 1.845, 7.5], [3.292, 9.324, 12.71], [10.006, 3.424, 9.911], [3.462, 0.288, 5.333], [4.916, 3.97, 7.456], [0.592, 8.539, 20.047], [6.93, 0.649, 10.931], [9.313, 2.744, 8.631], [1.996, 7.699, 14.889], [0.502, 9.185, 8.071], [8.623, 5.368, 16.702], [4.366, 3.895, 22.91], [1.889, 2.14, 24.668], [4.698, 5.645, 24.722], [9.948, 2.137, 24.722], [1.89, 5.642, 24.669], [4.521, 0.701, 14.739], [9.836, 1.967, 19.248], [3.256, 9.142, 23.195], [7.138, 9.143, 24.666], [5.843, 7.391, 24.296], [0.592, 3.887, 24.298], [4.366, 0.393, 22.911], [1.838, 7.392, 22.709], [0.591, 7.388, 24.296], [0.695, 0.44, 18.941], [2.707, 8.911, 18.149], [0.594, 0.388, 24.298], [8.506, 9.14, 23.195], [8.373, 2.019, 21.048], [2.903, 5.329, 21.05], [9.618, 0.389, 22.91], [3.058, 2.773, 17.687], [7.088, 7.388, 22.709], [3.075, 2.301, 21.144], [1.889, 9.14, 24.668], [5.778, 5.154, 20.976], [7.14, 5.643, 24.669], [7.241, 1.183, 16.487], [8.538, 9.228, 21.138], [0.986, 4.094, 20.765], [4.252, 4.088, 18.704], [0.521, 2.058, 20.931], [7.505, 3.843, 20.471], [1.986, 0.648, 20.478], [3.255, 5.644, 23.195], [5.841, 0.391, 24.297], [4.698, 9.141, 24.722], [7.136, 2.14, 24.667], [9.412, 7.444, 20.264], [7.608, 6.961, 17.384], [9.949, 5.638, 24.72], [1.838, 3.891, 22.712], [4.236, 7.302, 19.754], [8.505, 2.138, 23.196], [8.506, 5.639, 23.195], [4.696, 2.144, 24.723], [7.644, 7.915, 19.24], [5.77, 9.19, 20.686], [6.266, 2.891, 14.454], [9.616, 3.887, 22.911], [5.921, 2.491, 20.658], [3.256, 2.143, 23.195], [7.088, 0.39, 22.711], [7.487, 2.812, 18.562], [5.841, 3.892, 24.298], [4.428, 3.752, 20.618], [7.086, 3.892, 22.712], [9.581, 3.965, 19.752], [1.838, 0.393, 22.71], [9.617, 7.39, 22.908], [6.22, 7.049, 20.436], [3.357, 0.956, 18.932], [1.901, 6.513, 18.527], [4.422, 9.497, 19.112], [8.204, 5.861, 21.018], [4.367, 7.393, 22.908], [9.948, 9.138, 24.722], [7.178, 0.143, 20.633], [7.217, 8.072, 15.608], [2.185, 7.278, 20.42], [2.994, 9.32, 20.918], [1.729, 9.305, 15.25], [7.64, 3.305, 12.833], [10.666, 3.866, 15.445], [6.003, 0.423, 18.733], [1.918, 1.889, 16.161], [4.752, 2.6, 16.547], [3.508, 7.312, 15.314], [5.544, 5.354, 11.128], [9.631, 9.429, 14.358], [4.017, 6.204, 17.649], [1.497, 3.48, 18.904], [2.371, 0.665, 14.024], [5.642, 6.959, 14.467], [3.702, 3.876, 11.798], [2.613, 4.667, 16.805], [0.432, 6.053, 20.747], [5.848, 5.797, 16.174], [9.808, 3.546, 12.519], [0.368, 5.195, 17.318], [3.603, 2.988, 14.175], [5.27, 8.442, 17.611], [5.958, 9.946, 16.109], [10.437, 5.435, 13.729], [0.716, 8.955, 17.739], [9.975, 2.279, 17.235], [4.954, 9.612, 11.167], [6.986, 3.757, 16.529], [0.831, 6.915, 15.719], [9.701, 7.126, 18.212], [6.37, 5.916, 18.628]]}, "run_times": ["melt and quench of 2 cells with the learned potential PET-MAD, 64 runs (174 atoms): 2,897 to 6,172 s each on 4 vCPUs (AMD EPYC, Intel Xeon).", "r²SCAN relaxation, 128 runs (174 atoms): 492 to 6,508 s each on 16 vCPUs (AMD EPYC, Intel Xeon).", "HSE06 single point, 3 runs (174 atoms): 1,021 to 1,399 s each on 16 vCPUs (Intel Xeon)."]}